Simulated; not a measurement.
{"formula": "Cr3Se4", "space_group": "C2/m", "property": "plasma frequency and Fermi velocity", "method": {"name": "r²SCAN", "program": "The DFT code and BoltzTraP2 26.3.1", "known_error": "In our tests on 28 metals, its plasma frequencies missed the measured ones by 13% in the median and were mostly too high, most of all in the magnets Fe and FeSn, at 1.7 and 2.6 times the measured."}, "notes": ["BoltzTraP2 interpolated the bands from 1074 irreducible k-points. The sums over the Fermi surface are at 300 K, without spin–orbit coupling. The plasma frequency is Drude's, unscreened. All electrons are taken to have one mean free path λ, which isn't calculated. Correlations that make electrons heavier are left out.", "These are the figures of the magnetic order that is given, and can change much with that order.", "The remaining notes are on the crystal's structure and ground state.", "Without a U, r²SCAN can turn an insulating sulfide or selenide with moments into a metal, as r²SCAN did GaV₄S₈ in our tests, though most such metals had no gap in HSE06 either.", "r²SCAN can give a metal moments that are too large, or that the real one lacks, and can choose the wrong order.", "r²SCAN's large moments on Cr made several metals' volumes over 5% too large in our tests."], "caution": "Some of these results are doubtful; see the notes after them.", "structure": {"cell": {"a": 13.378, "b": 3.669, "c": 6.414, "beta": 117.13}, "sites": [["Cr", "2a", 0, 0, 0], ["Cr", "4i", 0.2616, 0, 0.2797], ["Se", "4i", 0.1243, 0, 0.4515], ["Se", "4i", 0.3656, 0, 0.0219]], "relaxed_in": "r²SCAN", "starting_structure": "a calculated one from the Materials Project"}, "values": {"plasma_frequency_eV": 1.65, "rms_fermi_velocity_1e5_m_per_s": 2.73, "resistivity_times_mean_free_path_1e-16_ohm_m2": 55.3, "lowest_plasma_frequency_eV": 1.33, "highest_plasma_frequency_eV": 1.93, "resistivity_times_mean_free_path_along_best_axis_1e-16_ohm_m2": 44.3, "resistivity_times_mean_free_path_along_worst_axis_1e-16_ohm_m2": 76.5, "spin_polarisation_of_current_percent": 100}, "ground_state": {"method": "r²SCAN", "program": "dft", "energy_above_hull_meV_per_atom": 0, "magnetic_order": "ferromagnetic"}, "notes_on_the_results": {"notes": ["The plasma frequency is 1.93 eV along b, 1.65 at 12° from the normal to the bc plane and 1.33 at 12° from c, with a root mean square of 1.65.", "The resistivity times λ is 44.3 × 10⁻¹⁶ Ω m² along b, 53.8 at 3° from a and 76.5 at 3° from the normal to the ab plane, with a harmonic mean of 55.3.", "The mean plasma frequency is 1.65 eV for the majority spin and 0.00 eV for the minority spin, which add in squares. In these sums the two spins have 0.28 and 0.00 states per eV and atom. With one relaxation time, the current's spin polarisation is 100%, in favour of the majority spin.", "These figures aren't quite converged: between the two densest k-meshes that were used, the lowest, the middle and the highest plasma frequency differ by 0.03, 0.10 and 0.07 eV, and their root mean square by 4%.", "A check of the slopes at some points suggests that the interpolation makes the plasma frequency about 5% too low."]}, "run_times": {"this_property": ["r²SCAN single point with band energies, 6 runs (7 atoms, 768 k-points, spin-polarised): from 30 s (bands at 146 k-points) to 61 s (bands at 320 k-points) on 16 vCPUs, summing to 4.4 min.", "BoltzTraP2, band interpolation and Boltzmann transport, 3 runs (7 atoms, 3 bands): from 2 s (146 irreducible k-points) to 6 s (1,074 irreducible k-points) on 4 vCPUs (Intel Xeon), summing to 10 s.", "Together these used 71 vCPU-minutes."]}}